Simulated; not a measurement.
{"formula": "Ag3Zn", "space_group": "I4/mmm", "property": "optical response and colour of a metal", "method": {"name": "r²SCAN", "program": "dft", "known_error": "In our tests on 21 metals, its reflectance near 633 nm missed the measured one by 4 percentage points in the median, but by 19 to 28 in copper, TiN and AuAl₂, and in an earlier test by 38 in VN."}, "notes": ["The spectrum is that of independent particles, without local fields or spin–orbit coupling. The free electrons' damping isn't calculated, but taken as 0.1 eV. The transitions between bands are smeared by 0.1 eV, and their lifetimes, which would smooth peaks and dips, are left out.", "A reflectance is a flat surface's at normal incidence, and the colour is that of its mirror reflection in daylight. They and ε are means over polarisations. The film is free-standing and has that mean ε, and the sunlight is AM1.5G. The sphere is far smaller than the wavelength, and a value for a range is a mean over photon energy. The dip is the lowest clear local minimum from 390 to 750 nm, and its place is only rough.", "r²SCAN puts the filled d bands of Ag too high, so any transitions from them begin too low, in a true metal by some tenths of an eV.", "The lowest plasmon is taken as the first energy at which ε₁ rises through zero with an ε₂ under 2, or under 5 if that zero is sharp."], "values": {"unscreened_plasma_energy_of_free_electrons_eV": 9.2, "least_unscreened_plasma_energy_over_polarisations_eV": 9.11, "polarisation_of_plasmon_and_onset": "none, as they are those of the mean ε", "lowest_plasmon_eV": null, "interband_onset_eV": null, "reflectance_percent": {"450 nm": 56, "550 nm": 93, "633 nm": 95, "650 nm": 95}, "permittivity_at_633_nm": {"ε1": -18, "ε2": 2.0}, "dip_in_reflectance": {"wavelength_nm": 450, "reflectance_percent": 56}, "interband_ε2": {"0.5 eV": 42, "0.75 eV": 8.8, "1 eV": 3.6, "1.25 eV": 2.0, "1.5 eV": 1.3, "2 eV": 0.8, "3 eV": 5.8, "5 eV": 3.7}, "plasmonic_quality_−ε1/ε2_at_633_nm": 9.2, "colour_CIELAB": {"L*": 96, "a*": -5, "b*": 26, "C*": 26}, "sunlight_absorbed_by_an_opaque_piece_percent": 11, "daylight_through_a_10_nm_film_percent": 57, "width_of_hyperbolic_range_eV": 0.0, "absorption_of_a_small_sphere_in_water_um2_per_um3": {"400 to 700 nm": 29, "700 to 1350 nm": 0.49}, "mean_interband_ε2_from_800_to_2500_nm": 7.5}, "structure": {"cell": {"a": 4.029, "c": 8.117}, "sites": [["Ag", "2a", 0, 0, 0], ["Ag", "4d", 0, 0.5, 0.25], ["Zn", "2b", 0, 0, 0.5]], "relaxed_in": "r²SCAN", "starting_structure": "a calculated one from the Materials Project"}, "ground_state": {"method": "r²SCAN", "program": "dft", "energy_above_hull_meV_per_atom": 18, "magnetic_order": "none"}, "notes_on_the_results": {"notes": ["The free electrons' plasma energy is 9.20 eV (9.1 across c and 9.4 along c). The mean ε₁ first rises through zero at 7.20 eV, but with an ε₂ of 2.3 that is too damped to count as a plasmon. With such a loss a zero counts only if its width is under a fifth of its energy, and this one's width is more than that energy. The mean ε has no plasmon up to 24 eV.", "Up to 8 eV, the mean ε₂ of the transitions between bands has local peaks of 5.8 at 3.0 eV and 4.5 at 4.4 eV. It is already over 1 at 0.3 eV, the lowest energy that is looked at, so no onset is given. But it falls under 1 higher up. Counting only energies below 5 eV, it stays there longest from 1.88 eV, and that stretch ends at 2.38 eV.", "Between 0.5 and 5 eV, a small sphere of it in water absorbs with its most prominent peak at 3.54 eV, where its cross-section for each volume is 101 μm² per μm³ and ε is −3.4 + 3.1i for the polarisation that absorbs most. The sphere's plasmon needs ε₁ near −3.5 and a small ε₂.", "From 7.16 eV to 7.26 eV, ε₁ is negative for one polarisation and positive for another. But to count as hyperbolic it has to be larger in size than ε₂ in both, and no such range is 0.05 eV wide. Within that stretch it comes nearest at 7.21 eV, where ε is 0.02 + 2.2i across c and −0.03 + 2.3i along c."]}, "run_times": {"this_property": ["r²SCAN single point with independent-particle optics (4 atoms, 972 k-points, 486-point k-mesh for the optics, 57 bands, k·p interpolation between the k-points): 43 s on 4 vCPUs (Intel Xeon)."]}}